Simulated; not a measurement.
{"material": "amorphous SiO₂/largely crystalline HfO₂ with an oxide layer of 75% Ge and 25% Be", "family": "dipole layers between amorphous silica and largely crystalline hafnia", "design": {"dopant": "Ge", "codopant": "Be", "share": 25}, "added_cations_1e14_per_cm2": {"Be": 1.81, "Ge": 5.44}, "method": "Learned potentials made this structure. NEP89 quenched the two films, and PET-MAD relaxed them, and then, with every mass set to 25 u, melted the middle of the stack at 5000 K, held it at 3200 K for 4.5 ps, cooled it to 1400 K in 9 ps and then to 100 K, and relaxed it. r²SCAN at 500 eV (PAW, Γ point, dipole correction) then relaxed it for up to 12 steps, towards 0.12 eV/Å. Atoms tagged 0 stayed where the potentials put them, and those tagged 2 moved as one body. The undoped stacks' and crystalline oxides' values were calculated beforehand in the DFT code, with the same PAW files. A threshold shift is the vacuum step of a blank, which is the same stack with a layer of HfO₂, less this stack's.", "check_against_measurements": "This method missed its check: for six elements, differences between mean shifts were 0.32 V off, where 0.25 was allowed and predicting no change gives 0.44. That supports a large change's direction, and not its size. The other quantities are unchecked. No measured shift was compared for Be. No measured shift was compared for Ge.", "limits": "There is no silicon channel, gate metal or fixed charge, and the layer was put at the interface by hand. The potentials have no explicit long-range electrostatics. PET-MAD's energies favour large dipoles more than r²SCAN's do, so it probably exaggerates differences between layers. The slab's free faces can set its gap. The melt's height is fixed by an assumed volume for each oxide, which the added thickness mostly repeats.", "note": "This is one small glass. Its step scatters from glass to glass by 0.6 to 1.2 V, depending on the layer, so only the mean of many is a prediction. A state's shares are as the DFT code divides it among the atoms, and another division would give other shares.", "zero_of_the_shifts": "The blank only adds HfO₂ to HfO₂, which should shift nothing, yet its vacuum step lies 0.26 ± 0.05 V from that of the stack with no layer, for an unknown cause. So the zero of these shifts is unsure by about that much, and those from the blank were mostly more negative than the measured ones. This layer's mean shift is negative from the blank and positive from the stack with no layer, so the calculation doesn't show which way it moves a threshold.", "threshold_shift_of_all_cells_V": {"mean": -0.013, "standard_error": 0.083, "cells": 125, "mean_from_the_stack_with_no_layer": 0.26}, "r2SCAN": {"vacuum_step_hafnia_less_silica_eV": -0.884, "slab_gap_eV": 3.403, "highest_filled_state_shares": {"O": 0.96, "Si": 0.0, "Hf": 0.04, "Ge": 0.0, "Be": 0.0}, "lowest_empty_state_shares": {"O": 0.55, "Si": 0.05, "Hf": 0.04, "Ge": 0.37, "Be": 0.0}, "threshold_shift_V": -0.032, "largest_force_left_eV_per_angstrom": 0.066, "dopants": {"Be": {"effective_coordination_number": 2.99, "oxygen_bond_angstrom": 1.58, "share_of_its_oxygens_on_Si": 1.0, "share_of_its_oxygens_on_Hf": 0.17}, "Ge": {"effective_coordination_number": 4.29, "oxygen_bond_angstrom": 1.796, "share_of_its_oxygens_on_Si": 0.29, "share_of_its_oxygens_on_Hf": 0.75}}, "Si_O_Si_bridges": 40, "oxygens_on_one_Si": 16, "O_O_bonds": 0}, "structure_from_the_learned_potentials": {"cell_angstrom": [10.5, 10.5, 29.0], "elements": "O O O O O O O O O O Si O O Si O Si O Si Si Si O O Si O Si Si O O O O O O O O O Si Si Si Si O O O O Si Si Si Si O O O O O O Si O Si Si Si O Si Si O O O Si O O O O O O O O O Hf O O Hf O O O O Hf Hf O Hf Hf O O O O O O O Hf Hf Hf O O O Hf O O O O Hf O O O O O Hf Hf O O O O Hf O O O Hf Hf O O Hf Hf O O O Hf O Hf O O Hf Hf O Hf O Hf O O O O Ge O Ge O O O O O Ge O O Ge O O O O Ge Be Be O Ge", "tags": "1111110101100110011011001100011111101000000011001010110101000101010000002122121222221111211211111221122111122212122222112121221122222111112122111111111111111111111111", "positions_angstrom": [[0.812, 5.792, 13.379], [5.17, 9.122, 13.085], [10.115, 10.14, 11.087], [3.233, 2.203, 10.785], [9.913, 5.359, 11.177], [2.208, 0.151, 16.327], [4.453, 9.65, 6.841], [10.412, 3.272, 14.314], [8.537, 1.467, 6.392], [8.011, 6.962, 10.416], [3.438, 5.77, 11.641], [7.376, 3.233, 5.079], [0.946, 4.693, 7.081], [5.756, 2.221, 13.505], [5.723, 0.398, 10.773], [6.876, 3.673, 9.002], [5.668, 2.308, 6.604], [7.522, 8.445, 10.637], [2.029, 3.194, 10.59], [7.638, 4.477, 6.12], [7.632, 4.532, 10.109], [7.001, 2.105, 9.401], [7.037, 1.801, 5.864], [3.736, 7.984, 8.9], [1.16, 2.7, 13.478], [9.703, 10.027, 9.518], [4.227, 7.091, 6.493], [0.634, 2.072, 6.672], [2.06, 8.692, 6.974], [7.882, 9.058, 12.085], [2.376, 4.821, 10.861], [4.624, 6.044, 10.594], [8.211, 9.392, 9.561], [0.992, 2.887, 11.867], [6.674, 3.414, 12.856], [10.15, 5.696, 7.105], [9.93, 6.151, 12.596], [1.544, 3.213, 7.41], [5.978, 0.838, 9.251], [6.539, 0.26, 5.487], [0.088, 8.867, 8.806], [5.784, 6.479, 8.469], [7.687, 3.846, 7.618], [4.573, 2.698, 7.73], [5.918, 10.043, 14.345], [4.961, 7.217, 9.611], [0.469, 8.68, 7.224], [9.09, 5.178, 5.979], [5.856, 8.364, 10.468], [5.279, 3.87, 8.644], [6.684, 0.916, 13.812], [10.352, 9.984, 6.449], [1.514, 1.181, 13.987], [9.509, 9.264, 12.352], [9.738, 0.863, 8.579], [3.475, 8.829, 12.696], [5.798, 6.813, 6.862], [8.815, 5.626, 10.029], [4.536, 1.378, 8.686], [9.944, 0.983, 6.979], [3.575, 8.362, 7.311], [2.972, 5.745, 15.328], [6.461, 5.6, 6.033], [4.214, 4.974, 12.795], [6.073, 9.755, 6.704], [9.864, 9.909, 13.74], [9.519, 5.755, 8.598], [6.605, 8.215, 6.552], [3.15, 3.108, 7.069], [6.627, 10.364, 8.119], [1.504, 2.949, 8.998], [10.481, 7.232, 6.707], [4.502, 1.231, 22.104], [9.773, 4.921, 20.273], [1.0, 7.952, 23.493], [0.998, 9.206, 21.91], [4.596, 0.179, 18.519], [6.249, 5.368, 22.393], [0.288, 4.454, 17.982], [1.002, 6.481, 22.105], [6.248, 3.993, 23.863], [7.996, 9.208, 21.91], [9.75, 5.37, 22.393], [4.502, 2.701, 23.495], [8.284, 6.885, 19.256], [9.827, 3.673, 16.177], [2.736, 1.061, 18.188], [8.671, 7.382, 16.56], [8.0, 6.484, 22.103], [6.783, 2.787, 19.681], [1.945, 2.452, 19.37], [1.003, 3.955, 21.913], [9.623, 9.998, 16.417], [6.288, 10.342, 20.306], [1.197, 4.17, 19.733], [1.142, 8.928, 19.794], [0.954, 9.793, 14.973], [2.752, 1.553, 23.921], [2.75, 3.994, 23.872], [2.826, 10.331, 20.262], [7.799, 4.437, 19.802], [9.745, 1.554, 23.92], [2.752, 6.805, 23.921], [6.184, 5.445, 20.328], [0.907, 10.481, 18.511], [6.314, 4.162, 16.74], [4.991, 3.021, 14.838], [6.249, 9.245, 23.868], [8.0, 1.236, 22.095], [4.5, 6.483, 22.102], [10.454, 5.566, 15.906], [9.748, 0.118, 22.394], [3.313, 1.438, 15.124], [6.249, 6.802, 23.92], [9.75, 6.804, 23.919], [4.506, 9.207, 21.908], [4.497, 3.956, 21.912], [2.75, 0.119, 22.393], [5.698, 8.006, 19.677], [9.667, 9.427, 20.099], [0.999, 1.231, 22.11], [4.518, 6.278, 19.468], [4.502, 7.952, 23.493], [1.043, 7.894, 15.513], [2.75, 9.245, 23.862], [8.0, 2.702, 23.489], [6.626, 1.14, 18.634], [7.402, 9.579, 17.963], [8.0, 3.96, 21.907], [6.254, 1.551, 23.918], [7.999, 7.953, 23.494], [9.748, 3.996, 23.864], [6.252, 0.116, 22.392], [2.789, 5.34, 20.16], [8.684, 1.296, 18.661], [9.704, 6.314, 17.925], [7.768, 8.691, 19.837], [8.125, 4.558, 17.736], [1.0, 2.704, 23.497], [3.248, 8.032, 19.456], [2.751, 5.366, 22.398], [9.745, 9.246, 23.866], [0.616, 7.358, 18.74], [3.124, 7.303, 12.2], [2.555, 3.344, 14.173], [3.939, 4.55, 14.433], [2.523, 9.276, 13.846], [8.114, 8.985, 16.449], [6.253, 2.268, 17.069], [10.061, 7.734, 12.293], [5.856, 5.309, 14.899], [4.755, 0.052, 15.298], [0.107, 1.975, 16.796], [9.974, 0.674, 17.737], [7.933, 3.848, 15.329], [5.102, 5.328, 17.837], [7.271, 4.696, 13.927], [7.039, 9.143, 15.09], [3.592, 9.859, 11.432], [3.348, 2.366, 16.855], [4.392, 1.571, 12.941], [1.29, 6.272, 15.016], [5.184, 9.631, 11.369], [3.91, 1.076, 11.505], [8.484, 5.79, 13.328], [4.465, 9.385, 19.874]]}, "structure_after_r2SCAN": {"cell_angstrom": [10.5, 10.5, 29.0], "elements": "O O O O O O O O O O Si O O Si O Si O Si Si Si O O Si O Si Si O O O O O O O O O Si Si Si Si O O O O Si Si Si Si O O O O O O Si O Si Si Si O Si Si O O O Si O O O O O O O O O Hf O O Hf O O O O Hf Hf O Hf Hf O O O O O O O Hf Hf Hf O O O Hf O O O O Hf O O O O O Hf Hf O O O O Hf O O O Hf Hf O O Hf Hf O O O Hf O Hf O O Hf Hf O Hf O Hf O O O O Ge O Ge O O O O O Ge O O Ge O O O O Ge Be Be O Ge", "tags": "1111110101100110011011001100011111101000000011001010110101000101010000002122121222221111211211111221122111122212122222112121221122222111112122111111111111111111111111", "positions_angstrom": [[0.619, 5.614, 13.43], [5.045, 8.961, 13.06], [10.082, 10.04, 11.101], [3.187, 2.12, 10.779], [9.843, 5.353, 11.194], [2.035, -0.116, 16.312], [4.453, 9.65, 6.841], [10.338, 3.053, 14.304], [8.537, 1.467, 6.392], [8.002, 6.985, 10.375], [3.387, 5.686, 11.612], [7.376, 3.233, 5.079], [0.946, 4.693, 7.081], [5.645, 2.002, 13.555], [5.718, 0.32, 10.746], [6.876, 3.673, 9.002], [5.668, 2.308, 6.604], [7.474, 8.452, 10.603], [1.999, 3.136, 10.592], [7.638, 4.477, 6.12], [7.599, 4.551, 10.107], [6.998, 2.104, 9.41], [7.037, 1.801, 5.864], [3.736, 7.984, 8.9], [1.129, 2.547, 13.494], [9.689, 10.013, 9.519], [4.227, 7.091, 6.493], [0.634, 2.072, 6.672], [2.06, 8.692, 6.974], [7.794, 9.051, 12.061], [2.33, 4.759, 10.811], [4.596, 5.996, 10.593], [8.188, 9.398, 9.541], [0.993, 2.811, 11.89], [6.531, 3.207, 12.891], [10.15, 5.696, 7.105], [9.768, 6.054, 12.654], [1.544, 3.213, 7.41], [5.978, 0.838, 9.251], [6.539, 0.26, 5.487], [0.088, 8.867, 8.806], [5.784, 6.479, 8.469], [7.687, 3.846, 7.618], [4.573, 2.698, 7.73], [5.781, 9.8, 14.362], [4.931, 7.174, 9.611], [0.469, 8.68, 7.224], [9.09, 5.178, 5.979], [5.815, 8.321, 10.458], [5.279, 3.87, 8.644], [6.552, 0.686, 13.875], [10.352, 9.984, 6.449], [1.469, 1.026, 13.996], [9.408, 9.216, 12.372], [9.738, 0.863, 8.579], [3.368, 8.718, 12.659], [5.798, 6.813, 6.862], [8.788, 5.637, 10.018], [4.536, 1.378, 8.686], [9.944, 0.983, 6.979], [3.575, 8.362, 7.311], [2.844, 5.624, 15.291], [6.461, 5.6, 6.033], [4.089, 4.833, 12.773], [6.073, 9.755, 6.704], [9.733, 9.926, 13.735], [9.519, 5.755, 8.598], [6.605, 8.215, 6.552], [3.15, 3.108, 7.069], [6.627, 10.364, 8.119], [1.504, 2.949, 8.998], [10.481, 7.232, 6.707], [4.184, 0.63, 22.109], [9.454, 4.369, 20.272], [0.682, 7.351, 23.499], [0.679, 8.605, 21.916], [4.327, -0.358, 18.524], [5.93, 4.766, 22.398], [-0.008, 3.944, 17.99], [0.684, 5.879, 22.111], [5.93, 3.392, 23.869], [7.678, 8.607, 21.916], [9.431, 4.768, 22.399], [4.183, 2.099, 23.5], [7.996, 6.395, 19.296], [9.662, 3.309, 16.134], [2.504, 0.59, 18.215], [8.382, 6.895, 16.569], [7.681, 5.882, 22.108], [6.418, 2.255, 19.655], [1.58, 1.916, 19.366], [0.685, 3.353, 21.919], [9.37, 9.526, 16.422], [5.994, 9.793, 20.305], [0.881, 3.638, 19.75], [0.827, 8.461, 19.785], [0.798, 9.587, 14.94], [2.433, 0.952, 23.926], [2.431, 3.392, 23.877], [2.528, 9.798, 20.249], [7.482, 3.874, 19.814], [9.427, 0.953, 23.926], [2.433, 6.203, 23.926], [5.869, 4.886, 20.328], [0.64, 9.999, 18.449], [6.085, 3.656, 16.729], [4.895, 2.786, 14.906], [5.931, 8.643, 23.874], [7.682, 0.635, 22.1], [4.182, 5.881, 22.107], [10.394, 5.228, 16.007], [9.429, -0.483, 22.399], [3.212, 1.222, 15.2], [5.93, 6.2, 23.926], [9.431, 6.203, 23.925], [4.188, 8.606, 21.914], [4.179, 3.354, 21.918], [2.431, -0.483, 22.399], [5.415, 7.454, 19.67], [9.375, 8.988, 20.141], [0.68, 0.63, 22.116], [4.225, 5.721, 19.46], [4.183, 7.351, 23.498], [0.827, 7.687, 15.448], [2.432, 8.644, 23.868], [7.681, 2.101, 23.495], [6.357, 0.624, 18.603], [7.14, 9.077, 17.958], [7.682, 3.359, 21.913], [5.936, 0.95, 23.923], [7.681, 7.351, 23.5], [9.43, 3.394, 23.87], [5.934, -0.486, 22.398], [2.495, 4.773, 20.155], [8.422, 0.8, 18.703], [9.4, 5.82, 17.976], [7.477, 8.19, 19.84], [7.843, 4.072, 17.778], [0.681, 2.102, 23.503], [2.954, 7.486, 19.456], [2.432, 4.764, 22.403], [9.426, 8.644, 23.871], [0.305, 6.883, 18.758], [3.022, 7.201, 12.146], [2.498, 3.185, 14.258], [3.855, 4.437, 14.436], [2.359, 9.115, 13.783], [7.884, 8.522, 16.447], [6.156, 1.742, 16.998], [9.897, 7.658, 12.454], [5.662, 5.09, 14.914], [4.594, -0.216, 15.304], [-0.264, 1.502, 16.674], [9.694, 0.228, 17.72], [7.767, 3.634, 15.319], [4.828, 4.776, 17.819], [7.107, 4.515, 13.944], [6.857, 8.813, 15.066], [3.515, 9.782, 11.414], [3.244, 1.985, 17.01], [4.28, 1.392, 12.966], [1.122, 6.045, 15.068], [5.106, 9.578, 11.33], [3.761, 0.973, 11.54], [8.292, 5.63, 13.315], [4.177, 8.82, 19.87]]}, "run_times": ["melt and quench of 2 cells with the learned potential PET-MAD, 64 runs (166 atoms): 2,776 to 7,722 s each on 4 vCPUs (AMD EPYC, Intel Xeon).", "r²SCAN relaxation, 128 runs (166 atoms): 108 to 814 s each on 16 vCPUs (AMD EPYC, Intel Xeon).", "HSE06 single point, 4 runs (166 atoms): 473 to 689 s each on 16 vCPUs (AMD EPYC)."]}